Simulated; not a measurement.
{"formula": "K3O(NO2)", "space_group": "I4cm", "property": "surface energy and band edges", "of": {"face": "(0 0 1)", "terminations": ["O, with 2 K at 0.15 Å beneath it as cut", "N, with K at 0.32 Å beneath it as cut"]}, "method": {"name": "r²SCAN on a slab", "program": "dft"}, "notes": ["The cut breaks 11.7 K–O (2.55 to 3.16 Å) and 7.8 K–N (3.03 Å) bonds per nm², for the two new faces together.", "The slab's two sides differ, so its energy and stress are their means, and any pair of numbers is in the order of the terminations.", "The slab is bare and stoichiometric. A learned potential (PET-OMat) chose its cut."], "caution": "Some of these results are doubtful; see the notes after them.", "values": {"mean_surface_energy_J_per_m2": null, "ionisation_energy_eV": null, "electron_affinity_eV": null}, "structure": {"cell": {"a": 7.157, "c": 10.37}, "sites": [["K", "4a", 0, 0, 0], ["K", "8c", 0.1868, 0.6868, 0.2603], ["N", "4b", 0.5, 0, 0.0314], ["O", "4a", 0, 0, 0.2462], ["O", "8c", 0.1054, 0.6054, 0.9657]], "relaxed_in": "r²SCAN", "starting_structure": "a measured one from the Crystallography Open Database", "slab": {"atoms": 42, "thickness_A": 15.6, "surface_cell": {"a": 7.16, "b": 7.16, "gamma": 90.0}}}, "ground_state": {"method": "r²SCAN", "program": "dft", "energy_above_hull_meV_per_atom": 22, "magnetic_order": "none"}, "notes_on_the_results": {"notes": ["As cut, the slab has an electric field inside, from a polar cut or from charge that passes between its sides, and it wasn't relaxed. Another termination of this face needn't have one. Such a field tilts a slab's levels, and makes its energy depend on its thickness. So its figures are unreliable, and none is given as a value.", "The remaining notes are on the crystal's structure and ground state.", "In r²SCAN, a gap as narrow as this crystal's is often half the real one, or less."], "on_the_method": {"known_error": "None applies, since it gives no value."}}, "run_times": {"this_property": ["The learned potential PET-OMat, first guess at the structure, which DFT may not use (14 atoms): 10 s on 4 vCPUs (AMD EPYC).", "The learned potential PET-OMat, screening and relaxations of candidate slabs, 4 runs (at most 128 atoms): from 84 s (1 face) to 6.3 min (12 faces) on 16 vCPUs, summing to 14 min.", "r²SCAN single point, 21 runs: from 16 s (42 atoms, 9 k-points, cell with vacuum) to 7.1 min (112 atoms, 30 k-points, cell with vacuum) on 16 vCPUs, summing to 25 min.", "r²SCAN single point, 5 runs: from 16 s (14 atoms, 135 k-points) to 45 s (42 atoms, 6 k-points, cell with vacuum) on 4 vCPUs (AMD EPYC), summing to 2.2 min.", "r²SCAN relaxation in a fixed cell, 8 runs (cell with vacuum): from 37 s (56 atoms, 16 k-points, 6 steps) to 4.5 min (112 atoms, 6 k-points, 9 steps) on 16 vCPUs, summing to 13 min.", "r²SCAN single point with band energies, 4 runs (cell with vacuum): from 62 s (56 atoms, 16 k-points, bands at 13 k-points) to 4.7 min (112 atoms, 9 k-points, bands at 14 k-points) on 16 vCPUs, summing to 9.8 min.", "r²SCAN single point with band energies (14 atoms, 75 k-points, bands at 1 k-point): 11 s on 4 vCPUs (AMD EPYC).", "HSE06 single point with band energies (14 atoms, 75 k-points, bands at 1 k-point): 16 s on 16 vCPUs (AMD EPYC).", "HSE06 single point, 4 runs (cell with vacuum): from 1.8 min (42 atoms, 6 k-points) to 2.8 min (70 atoms, 4 k-points) on 16 vCPUs, summing to 8.5 min.", "Together these used 19 vCPU-hours.", "These runs were for 6 cuts of its faces together."]}}